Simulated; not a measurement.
{"formula": "NdGaO3", "space_group": "Pnma", "property": "sound speeds, the Debye temperature, and rough estimates of the thermal conductivity", "method": {"name": "Christoffel's equation for sound, starting from the crystal as relaxed in r²SCAN+D4", "program": "dft", "run_in": "r²SCAN+D4", "by_quantity": ["Debye temperature, longitudinal speed of sound, transverse speed of sound: r²SCAN+D4, from the elastic constants"], "in_general": "The elastic constants, from strained cells in the ground state's own method, give the speeds and the Debye temperature. Cahill's model gives the conductivity of a glass, and Slack's formula a rough one for the crystal, with no scattering calculated and the anharmonicity guessed from Poisson's ratio. In our test on 51 measured crystals, with r²SCAN's elastic constants, Slack's was typically off by a factor of 2.6, either way. The ground state's own program gives the stresses. Our own scripts fit the elastic constants to them, and apply the published formulas.", "caveats": ["Our PAW files hold the 4f electrons of Nd in the core, as those of a trivalent ion, so its 4f moments and levels are left out unless a method treats that shell by name."]}, "structure": {"cell": {"a": 5.499, "b": 7.702, "c": 5.423}, "sites": [["Nd", "4c", 0.0437, 0.25, 0.4895], ["Ga", "4a", 0, 0, 0], ["O", "4c", 0.4828, 0.25, 0.58], ["O", "8d", 0.2122, 0.5429, 0.713]], "relaxed_in": "r²SCAN+D4", "starting_structure": "a measured one from the Crystallography Open Database"}, "values": {"longitudinal_sound_speed_of_a_polycrystal_in_km/s": 6.43, "shear_sound_speed_of_a_polycrystal_in_km/s": 3.48, "Debye_mean_of_the_sound_speeds_in_km/s": 3.87, "highest_sound_speed_in_any_direction_in_km/s": 6.75, "lowest_sound_speed_in_any_direction_in_km/s": 3.16, "acoustic_impedance_of_a_polycrystal_in_MRayl": 48.7, "Debye_temperature_from_the_elastic_constants_in_K": 511, "least_lattice_thermal_conductivity_at_300_K_by_Cahill's_model_in_W/(m_K)": 1.21, "lattice_thermal_conductivity_at_300_K_by_Slack's_formula_in_W/(m_K)": 7.4}, "notes_on_the_results": {"notes": ["Sound, from the elastic constants by the DFT code's r²SCAN+D4: in a polycrystal 6.43 km/s lengthwise and 3.48 in shear, from a bulk modulus of 191 GPa, a shear modulus of 91.7 GPa and a density of 7.58 g/cm³. Its acoustic impedance is 48.7 MRayl.", "The three waves' speeds in km/s are 5.83, 3.97 and 3.27 along a; 6.33, 3.97 and 3.78 along b; 6.63, 3.78 and 3.27 along c. Over all directions they range from 3.16 to 6.75.", "Debye temperature: 511 K, from a mean speed of 3.87 km/s, which is over the single crystal's directions and weights the slowest waves most.", "Cahill's model gives 1.21 W/(m K) at 300 K for the conductivity that its lattice would have as a glass, which is roughly the least that it could have.", "Slack's formula gives 7.4 W/(m K) at 300 K, for 20 atoms in the primitive cell and a Grüneisen parameter of 1.73, which is only guessed from Poisson's ratio, 0.29. No scattering of phonons was calculated.", "A scan of these strained cells with the program dftd4 found no sharp step in D4."]}, "run_times": {"this_calculation": ["r²SCAN+D4 relaxation in a fixed cell for the elastic constants, 7 runs (20 atoms, 90 k-points): from 8 s (3 steps) to 19 s (4 steps) on 16 vCPUs, summing to 97 s.", "dftd4, D4 dispersion coefficients under strain (20 atoms): 1 s on 4 vCPUs (Intel Xeon).", "Together these used 26 vCPU-minutes."]}}